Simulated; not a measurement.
{"material": "amorphous SiO₂/largely crystalline HfO₂ with an oxide layer of 50% Al and 50% Ba", "family": "dipole layers between amorphous silica and largely crystalline hafnia", "design": {"dopant": "Ba", "codopant": "Al", "share": 50}, "added_cations_1e14_per_cm2": {"Al": 3.63, "Ba": 3.63}, "method": "Learned potentials made this structure. NEP89 quenched the two films, and PET-MAD relaxed them, and then, with every mass set to 25 u, melted the middle of the stack at 5000 K, held it at 3200 K for 4.5 ps, cooled it to 1400 K in 9 ps and then to 100 K, and relaxed it. r²SCAN at 500 eV (PAW, Γ point, dipole correction) then relaxed it for up to 12 steps, towards 0.12 eV/Å. Atoms tagged 0 stayed where the potentials put them, and those tagged 2 moved as one body. The undoped stacks' and crystalline oxides' values were calculated beforehand in the DFT code, with the same PAW files. A threshold shift is the vacuum step of a blank, which is the same stack with a layer of HfO₂, less this stack's.", "check_against_measurements": "This method missed its check: for six elements, differences between mean shifts were 0.32 V off, where 0.25 was allowed and predicting no change gives 0.44. That supports a large change's direction, and not its size. The other quantities are unchecked. Measured with Al alone, in other stacks: +40 mV for each 10¹⁴/cm² (Suarez-Segovia et al., IEEE Electron Device Letters), and +0.12 V for 0.56 nm of its oxide (Zheng et al., IEEE Transactions on Electron Devices, 2022). No measured shift was compared for Ba.", "limits": "There is no silicon channel, gate metal or fixed charge, and the layer was put at the interface by hand. The potentials have no explicit long-range electrostatics. PET-MAD's energies favour large dipoles more than r²SCAN's do, so it probably exaggerates differences between layers. The slab's free faces can set its gap. The melt's height is fixed by an assumed volume for each oxide, which the added thickness mostly repeats.", "note": "This is one small glass. Its step scatters from glass to glass by 0.6 to 1.2 V, depending on the layer, so only the mean of many is a prediction. A state's shares are as the DFT code divides it among the atoms, and another division would give other shares.", "zero_of_the_shifts": "The blank only adds HfO₂ to HfO₂, which should shift nothing, yet its vacuum step lies 0.26 ± 0.05 V from that of the stack with no layer, for an unknown cause. So the zero of these shifts is unsure by about that much, and those from the blank were mostly more negative than the measured ones.", "threshold_shift_of_all_cells_V": {"mean": -0.695, "standard_error": 0.081, "cells": 128, "mean_from_the_stack_with_no_layer": -0.43}, "r2SCAN": {"vacuum_step_hafnia_less_silica_eV": 0.103, "slab_gap_eV": 3.968, "highest_filled_state_shares": {"O": 0.96, "Si": 0.0, "Hf": 0.04, "Al": 0.0, "Ba": 0.0}, "lowest_empty_state_shares": {"O": 0.71, "Si": 0.17, "Hf": 0.02, "Al": 0.02, "Ba": 0.08}, "threshold_shift_V": -1.205, "largest_force_left_eV_per_angstrom": 0.111, "dopants": {"Al": {"effective_coordination_number": 4.17, "oxygen_bond_angstrom": 1.786, "share_of_its_oxygens_on_Si": 0.19, "share_of_its_oxygens_on_Hf": 0.88}, "Ba": {"effective_coordination_number": 4.35, "oxygen_bond_angstrom": 2.647, "share_of_its_oxygens_on_Si": 0.44, "share_of_its_oxygens_on_Hf": 0.62}}, "Si_O_Si_bridges": 44, "oxygens_on_one_Si": 8, "O_O_bonds": 0}, "structure_from_the_learned_potentials": {"cell_angstrom": [10.5, 10.5, 29.0], "elements": "O Si O Si O O Si Si O Si O Si O O O O Si O O O O Si Si O O O Si O O O O O Si O O O O Si O O O O Si O O Si Si Si O O O Si O O Si O O O O O O Si Si O O O O O Si Si Si Si O O O O O Hf O Hf O Hf O O O O Hf O O O Hf O O O Hf Hf O O O O O Hf O O O Hf O O O O O Hf Hf Hf Hf Hf Hf O O Hf O O O O Hf Hf O Hf O O Hf O Hf O O O O Hf Hf Hf O O O O Al O O O O O Al Ba Ba Ba Ba O O O O Al Al O", "tags": "110001111000001110101000011001101010100010010100000011001001111111111100121211121111221212211211111221221222122112122122212212122222111122121211111111111111111111", "positions_angstrom": [[3.197, 1.969, 11.651], [7.081, 1.262, 10.651], [5.775, 4.204, 5.55], [0.482, 7.724, 6.193], [7.397, 4.171, 7.56], [2.789, 3.871, 10.015], [4.248, 0.781, 11.487], [2.974, 7.877, 12.617], [8.361, 1.472, 11.683], [7.151, 4.893, 6.113], [1.87, 5.605, 8.428], [2.647, 4.184, 8.439], [4.549, 8.046, 6.451], [10.038, 4.964, 7.424], [7.046, 2.525, 9.641], [10.132, 5.781, 9.934], [5.941, 7.096, 9.856], [0.224, 9.252, 5.648], [7.467, 7.757, 9.846], [6.677, 8.81, 7.564], [5.758, 1.379, 11.528], [1.114, 0.074, 6.101], [10.056, 5.0, 5.793], [2.691, 8.866, 8.354], [0.391, 0.531, 7.469], [0.346, 3.082, 13.894], [3.251, 3.556, 11.531], [0.072, 7.45, 7.768], [1.223, 1.496, 5.32], [2.381, 4.156, 12.745], [0.435, 1.044, 12.326], [8.544, 4.627, 5.289], [3.442, 9.038, 9.823], [0.797, 4.043, 5.313], [4.737, 4.092, 11.843], [3.434, 2.932, 5.604], [7.065, 10.336, 9.869], [5.918, 7.465, 7.082], [4.088, 4.281, 7.703], [10.306, 6.548, 5.311], [3.769, 8.313, 14.045], [8.363, 1.619, 7.654], [0.286, 5.98, 8.449], [10.305, 3.258, 10.934], [2.669, 10.062, 6.154], [9.748, 4.77, 11.202], [9.507, 0.617, 8.277], [7.537, 9.067, 8.909], [5.611, 6.534, 8.374], [2.092, 7.518, 6.141], [8.942, 9.605, 8.382], [4.738, 3.371, 6.507], [8.878, 2.643, 19.683], [9.988, 0.983, 9.781], [7.131, 2.637, 8.044], [1.788, 3.089, 7.566], [0.195, 5.4, 12.425], [5.706, 2.26, 7.277], [6.842, 6.506, 6.145], [5.874, 5.556, 13.732], [4.862, 8.284, 9.981], [9.947, 1.704, 11.212], [5.093, 5.598, 12.356], [5.978, 6.166, 11.116], [3.708, 6.479, 12.279], [2.602, 8.534, 11.141], [4.213, 10.304, 12.742], [3.831, 0.088, 10.073], [0.961, 1.531, 13.855], [1.028, 4.527, 13.526], [1.808, 2.898, 5.929], [3.081, 8.616, 6.789], [8.903, 7.92, 19.938], [1.859, 8.947, 23.707], [10.01, 2.345, 17.439], [5.359, 8.945, 23.703], [3.796, 7.99, 17.876], [0.121, 6.572, 19.528], [1.49, 7.538, 16.364], [3.61, 2.547, 23.269], [1.712, 7.852, 19.297], [8.856, 9.218, 18.367], [3.537, 0.098, 18.102], [1.832, 2.495, 19.139], [3.612, 4.017, 21.878], [7.112, 4.016, 21.887], [3.434, 1.396, 19.651], [1.868, 6.504, 23.652], [2.545, 9.763, 15.798], [0.109, 4.02, 21.891], [7.109, 2.543, 23.274], [7.066, 8.363, 18.095], [5.326, 0.153, 20.088], [8.859, 6.503, 23.659], [3.621, 6.551, 19.463], [0.085, 1.449, 19.454], [2.523, 1.43, 14.272], [5.302, 7.868, 19.852], [1.904, 5.468, 20.056], [1.863, 3.695, 23.699], [7.113, 1.29, 21.688], [5.243, 9.359, 18.431], [3.618, 6.545, 21.693], [0.102, 1.294, 21.693], [0.108, 5.215, 17.962], [5.362, 5.134, 22.175], [0.107, 9.265, 21.894], [7.112, 6.543, 21.697], [4.124, 5.136, 18.002], [3.608, 9.265, 21.887], [8.857, 3.694, 23.707], [8.752, 4.141, 18.143], [4.119, 0.065, 14.719], [3.611, 7.796, 23.28], [2.056, 9.124, 17.786], [0.109, 7.798, 23.287], [8.859, 5.135, 22.183], [1.754, 0.131, 20.082], [5.361, 1.251, 23.639], [7.11, 7.795, 23.283], [3.608, 1.29, 21.688], [8.835, 0.129, 19.857], [7.112, 9.262, 21.889], [5.361, 6.501, 23.653], [10.156, 6.353, 16.095], [0.108, 2.547, 23.277], [0.215, 10.368, 17.835], [5.36, 10.379, 22.17], [0.112, 6.546, 21.702], [8.857, 8.946, 23.711], [1.858, 10.382, 22.176], [5.357, 3.693, 23.7], [7.117, 6.857, 19.656], [5.466, 9.498, 16.13], [6.978, 5.59, 18.102], [8.84, 5.348, 19.945], [1.858, 1.255, 23.644], [8.858, 10.382, 22.177], [6.946, 1.705, 19.546], [1.862, 5.136, 22.177], [8.418, 10.445, 16.426], [8.856, 1.252, 23.65], [5.798, 1.265, 15.046], [5.439, 5.363, 20.125], [2.212, 8.245, 14.984], [1.115, 5.328, 14.91], [8.303, 4.824, 11.801], [9.042, 7.329, 14.825], [8.765, 4.822, 16.15], [5.024, 2.713, 19.474], [5.596, 4.323, 18.662], [7.556, 3.545, 13.919], [6.434, 6.938, 15.84], [2.1, 3.881, 17.041], [9.514, 7.846, 12.533], [6.55, 0.523, 17.992], [6.936, 3.174, 18.084], [9.869, 7.634, 17.695], [0.05, 0.733, 14.903], [9.931, 0.853, 16.496], [6.681, 0.311, 16.244], [1.502, 7.906, 13.367]]}, "structure_after_r2SCAN": {"cell_angstrom": [10.5, 10.5, 29.0], "elements": "O Si O Si O O Si Si O Si O Si O O O O Si O O O O Si Si O O O Si O O O O O Si O O O O Si O O O O Si O O Si Si Si O O O Si O O Si O O O O O O Si Si O O O O O Si Si Si Si O O O O O Hf O Hf O Hf O O O O Hf O O O Hf O O O Hf Hf O O O O O Hf O O O Hf O O O O O Hf Hf Hf Hf Hf Hf O O Hf O O O O Hf Hf O Hf O O Hf O Hf O O O O Hf Hf Hf O O O O Al O O O O O Al Ba Ba Ba Ba O O O O Al Al O", "tags": "110001111000001110101000011001101010100010010100000011001001111111111100121211121111221212211211111221221222122112122122212212122222111122121211111111111111111111", "positions_angstrom": [[3.032, 1.956, 11.729], [6.939, 1.243, 10.634], [5.775, 4.204, 5.55], [0.482, 7.724, 6.193], [7.397, 4.171, 7.56], [2.644, 3.794, 9.993], [4.08, 0.775, 11.525], [2.57, 7.82, 12.521], [8.212, 1.47, 11.646], [7.151, 4.893, 6.113], [1.87, 5.605, 8.428], [2.647, 4.184, 8.439], [4.549, 8.046, 6.451], [10.038, 4.964, 7.424], [6.945, 2.508, 9.625], [10.057, 5.81, 9.879], [5.841, 7.138, 9.856], [0.224, 9.252, 5.648], [7.389, 7.771, 9.868], [6.677, 8.81, 7.564], [5.615, 1.33, 11.518], [1.114, 0.074, 6.101], [10.056, 5.0, 5.793], [2.691, 8.866, 8.354], [0.391, 0.531, 7.469], [-0.069, 3.113, 13.801], [3.007, 3.53, 11.545], [0.072, 7.45, 7.768], [1.223, 1.496, 5.32], [2.056, 4.131, 12.699], [0.257, 1.079, 12.276], [8.544, 4.627, 5.289], [3.358, 9.076, 9.832], [0.797, 4.043, 5.313], [4.486, 4.107, 11.8], [3.434, 2.932, 5.604], [7.012, 10.328, 9.842], [5.918, 7.465, 7.082], [4.088, 4.281, 7.703], [10.306, 6.548, 5.311], [3.245, 8.243, 13.983], [8.363, 1.619, 7.654], [0.286, 5.98, 8.449], [10.076, 3.28, 10.831], [2.669, 10.062, 6.154], [9.519, 4.79, 11.08], [9.507, 0.617, 8.277], [7.537, 9.067, 8.909], [5.611, 6.534, 8.374], [2.092, 7.518, 6.141], [8.942, 9.605, 8.382], [4.738, 3.371, 6.507], [8.085, 2.549, 19.47], [9.943, 0.97, 9.777], [7.131, 2.637, 8.044], [1.788, 3.089, 7.566], [-0.118, 5.396, 12.35], [5.706, 2.26, 7.277], [6.842, 6.506, 6.145], [5.502, 5.575, 13.661], [4.798, 8.354, 9.953], [9.781, 1.73, 11.172], [4.763, 5.635, 12.276], [5.736, 6.231, 11.122], [3.355, 6.452, 12.144], [2.424, 8.56, 11.056], [3.968, 10.271, 12.745], [3.707, 0.131, 10.076], [0.526, 1.561, 13.841], [0.681, 4.528, 13.456], [1.808, 2.898, 5.929], [3.081, 8.616, 6.789], [8.132, 7.82, 19.738], [1.056, 8.821, 23.472], [9.219, 2.24, 17.242], [4.556, 8.819, 23.468], [3.014, 7.962, 17.685], [-0.654, 6.459, 19.312], [0.695, 7.606, 16.153], [2.806, 2.422, 23.034], [0.906, 7.739, 19.024], [8.08, 9.124, 18.21], [2.825, 0.089, 17.842], [1.021, 2.398, 19.001], [2.809, 3.891, 21.643], [6.308, 3.89, 21.652], [2.657, 1.315, 19.438], [1.064, 6.378, 23.416], [1.88, 9.722, 15.605], [-0.695, 3.894, 21.655], [6.305, 2.417, 23.038], [6.299, 8.267, 17.932], [4.52, 0.079, 19.859], [8.055, 6.377, 23.423], [2.818, 6.464, 19.227], [-0.711, 1.344, 19.267], [2.053, 1.519, 14.336], [4.518, 7.762, 19.637], [1.114, 5.367, 19.829], [1.059, 3.57, 23.464], [6.31, 1.165, 21.452], [4.495, 9.274, 18.248], [2.814, 6.419, 21.458], [-0.702, 1.168, 21.457], [-0.617, 5.101, 17.743], [4.558, 5.008, 21.94], [-0.697, 9.14, 21.658], [6.309, 6.418, 21.461], [3.318, 5.067, 17.776], [2.804, 9.139, 21.651], [8.054, 3.569, 23.472], [7.992, 4.042, 17.909], [3.542, 0.053, 14.686], [2.807, 7.67, 23.044], [1.309, 9.125, 17.616], [-0.694, 7.673, 23.051], [8.056, 5.01, 21.948], [0.999, -0.026, 19.797], [4.557, 1.126, 23.404], [6.306, 7.67, 23.048], [2.805, 1.164, 21.452], [8.107, 0.013, 19.699], [6.308, 9.137, 21.654], [4.557, 6.375, 23.417], [9.532, 6.273, 15.93], [-0.696, 2.422, 23.042], [-0.573, 10.267, 17.634], [4.557, 10.253, 21.935], [-0.692, 6.42, 21.466], [8.054, 8.821, 23.476], [1.054, 10.257, 21.941], [4.553, 3.567, 23.464], [6.332, 6.737, 19.429], [4.808, 9.484, 16.015], [6.191, 5.502, 17.839], [8.044, 5.243, 19.689], [1.054, 1.13, 23.408], [8.054, 10.257, 21.942], [6.165, 1.655, 19.36], [1.059, 5.01, 21.942], [7.725, 10.342, 16.103], [8.052, 1.126, 23.415], [5.127, 1.318, 15.031], [4.665, 5.249, 19.879], [1.613, 8.185, 14.821], [0.68, 5.332, 14.835], [8.035, 4.91, 11.546], [8.431, 7.154, 14.582], [8.101, 4.709, 15.915], [4.22, 2.632, 19.192], [4.81, 4.247, 18.393], [7.146, 3.574, 13.769], [5.909, 6.981, 15.667], [1.388, 3.666, 16.867], [8.995, 7.718, 12.366], [5.993, 0.363, 17.879], [6.164, 3.086, 17.855], [9.01, 7.496, 17.463], [-0.505, 0.772, 14.768], [9.208, 0.757, 16.292], [6.03, 0.295, 16.124], [1.042, 7.843, 13.134]]}, "run_times": ["melt and quench of 2 cells with the learned potential PET-MAD, 64 runs (162 atoms): 2,515 to 5,271 s each on 4 vCPUs (AMD EPYC, Intel Xeon).", "r²SCAN relaxation, 128 runs (162 atoms): 84 to 915 s each on 16 vCPUs (AMD EPYC, Intel Xeon).", "HSE06 single point, 4 runs (162 atoms): 379 to 1,149 s each on 16 vCPUs (AMD EPYC, Intel Xeon)."]}